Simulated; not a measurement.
{"material": "amorphous SiO₂/largely crystalline HfO₂ with an oxide layer of Tl", "family": "dipole layers between amorphous silica and largely crystalline hafnia", "design": {"dopant": "Tl", "codopant": null, "share": 50}, "added_cations_1e14_per_cm2": {"Tl": 7.26}, "method": "Learned potentials made this structure. NEP89 quenched the two films, and PET-MAD relaxed them, and then, with every mass set to 25 u, melted the middle of the stack at 5000 K, held it at 3200 K for 4.5 ps, cooled it to 1400 K in 9 ps and then to 100 K, and relaxed it. r²SCAN at 500 eV (PAW, Γ point, dipole correction) then relaxed it for up to 12 steps, towards 0.12 eV/Å. Atoms tagged 0 stayed where the potentials put them, and those tagged 2 moved as one body. The undoped stacks' and crystalline oxides' values were calculated beforehand in the DFT code, with the same PAW files. A threshold shift is the vacuum step of a blank, which is the same stack with a layer of HfO₂, less this stack's.", "check_against_measurements": "This method missed its check: for six elements, differences between mean shifts were 0.32 V off, where 0.25 was allowed and predicting no change gives 0.44. That supports a large change's direction, and not its size. The other quantities are unchecked. No measured shift was compared for Tl.", "limits": "There is no silicon channel, gate metal or fixed charge, and the layer was put at the interface by hand. The potentials have no explicit long-range electrostatics. PET-MAD's energies favour large dipoles more than r²SCAN's do, so it probably exaggerates differences between layers. The slab's free faces can set its gap. The melt's height is fixed by an assumed volume for each oxide, which the added thickness mostly repeats.", "note": "This is one small glass. Its step scatters from glass to glass by 0.6 to 1.2 V, depending on the layer, so only the mean of many is a prediction. A state's shares are as the DFT code divides it among the atoms, and another division would give other shares.", "zero_of_the_shifts": "The blank only adds HfO₂ to HfO₂, which should shift nothing, yet its vacuum step lies 0.26 ± 0.05 V from that of the stack with no layer, for an unknown cause. So the zero of these shifts is unsure by about that much, and those from the blank were mostly more negative than the measured ones.", "threshold_shift_of_all_cells_V": {"mean": -1.111, "standard_error": 0.082, "cells": 122, "mean_from_the_stack_with_no_layer": -0.859}, "r2SCAN": {"vacuum_step_hafnia_less_silica_eV": -1.265, "slab_gap_eV": 3.065, "highest_filled_state_shares": {"O": 0.55, "Si": 0.02, "Hf": 0.02, "Tl": 0.41}, "lowest_empty_state_shares": {"O": 0.32, "Si": 0.01, "Hf": 0.08, "Tl": 0.59}, "threshold_shift_V": -0.38, "largest_force_left_eV_per_angstrom": 0.126, "dopants": {"Tl": {"effective_coordination_number": 3.89, "oxygen_bond_angstrom": 2.676, "share_of_its_oxygens_on_Si": 0.44, "share_of_its_oxygens_on_Hf": 0.68}}, "Si_O_Si_bridges": 45, "oxygens_on_one_Si": 6, "O_O_bonds": 0}, "structure_from_the_learned_potentials": {"cell_angstrom": [10.5, 10.5, 29.0], "elements": "O Si Si O O Si Si O O Si O O Si O O O O O Si O O O O O O O O O Si O O Si O O O Si Si O O O Si O O O Si O O Si O O Si Si Si O Si O O O O Si O O Si Si Si O Si Si O O O O O O Hf O Hf Hf O O O O Hf Hf O Hf O O O O O O Hf Hf O O Hf Hf O O Hf O O Hf Hf O O O O Hf Hf O O Hf O O Hf O O O O O Hf O O Hf O Hf O Hf O O O O Hf O O O Hf O O O O Hf Tl Tl Tl O O Tl Tl O Tl O Tl Tl", "tags": "011101000001011010001111010101010000000011110111101000111001010111011001112211222121221112221211221122122221111211211122121212111222221211221121111111111111", "positions_angstrom": [[0.079, 10.281, 7.594], [5.786, 1.127, 10.776], [6.822, 6.362, 10.221], [0.719, 3.451, 9.701], [1.404, 2.57, 7.39], [7.045, 3.435, 9.02], [5.028, 10.358, 6.958], [2.867, 2.865, 5.28], [10.083, 4.404, 7.613], [9.795, 4.608, 6.002], [2.537, 8.238, 8.362], [6.063, 2.367, 9.792], [1.362, 2.436, 5.768], [10.032, 10.003, 12.371], [4.466, 2.02, 14.159], [9.0, 10.304, 5.435], [6.34, 7.723, 9.353], [5.268, 10.115, 8.537], [1.043, 3.939, 8.19], [8.203, 4.44, 5.651], [0.57, 9.041, 9.995], [8.305, 9.313, 8.985], [10.038, 2.81, 11.871], [4.226, 0.628, 10.777], [4.459, 1.349, 6.654], [2.179, 9.986, 11.928], [0.972, 0.906, 5.378], [4.009, 8.353, 10.943], [0.024, 10.211, 5.956], [0.497, 5.204, 12.331], [4.045, 9.175, 6.425], [5.461, 0.888, 13.571], [6.815, 3.069, 7.434], [0.403, 8.743, 5.435], [2.076, 5.134, 7.795], [9.358, 0.05, 8.646], [3.682, 5.298, 8.017], [0.218, 3.483, 5.241], [10.279, 6.094, 5.552], [7.656, 1.917, 5.315], [4.1, 6.691, 10.892], [0.819, 7.775, 12.317], [4.627, 10.028, 13.046], [2.075, 3.139, 12.94], [0.621, 7.326, 6.175], [3.874, 5.745, 9.574], [6.645, 10.235, 10.607], [3.765, 9.819, 11.636], [8.193, 6.579, 10.964], [2.228, 7.192, 5.964], [0.719, 9.278, 11.631], [4.264, 2.882, 6.126], [7.805, 0.562, 6.18], [8.265, 0.832, 7.725], [9.901, 2.628, 10.259], [6.22, 1.556, 12.288], [6.673, 5.004, 9.291], [6.435, 10.212, 6.176], [4.238, 3.925, 7.383], [1.316, 6.387, 11.646], [4.31, 6.599, 7.263], [1.156, 6.544, 10.038], [3.308, 7.849, 6.973], [0.577, 3.652, 12.852], [1.102, 7.826, 9.029], [9.876, 1.053, 9.814], [7.058, 3.302, 5.863], [6.655, 9.313, 9.26], [2.923, 6.221, 11.919], [5.545, 3.432, 5.246], [0.199, 7.421, 7.76], [8.518, 3.234, 9.676], [9.435, 7.146, 20.113], [4.848, 7.221, 20.167], [4.161, 3.713, 22.233], [0.279, 3.716, 23.707], [5.666, 9.063, 19.62], [3.302, 0.19, 18.208], [5.576, 5.468, 21.75], [3.047, 5.463, 21.945], [2.721, 0.212, 23.755], [9.841, 2.597, 17.734], [6.825, 1.962, 23.333], [0.513, 5.417, 19.667], [8.298, 5.464, 21.945], [6.826, 8.962, 23.333], [7.064, 8.361, 18.392], [9.761, 5.397, 18.009], [9.54, 3.704, 20.048], [7.97, 7.212, 23.757], [5.53, 3.716, 23.705], [5.574, 1.966, 21.748], [3.112, 3.648, 18.146], [1.576, 8.961, 23.335], [8.389, 4.323, 16.208], [1.646, 3.832, 19.726], [1.575, 5.462, 23.336], [4.162, 7.214, 22.234], [1.914, 1.766, 18.338], [6.814, 2.39, 17.576], [1.575, 1.962, 23.333], [0.28, 0.216, 23.706], [3.937, 0.378, 16.297], [9.413, 3.713, 22.233], [9.412, 7.215, 22.233], [0.279, 7.218, 23.709], [0.325, 1.967, 21.75], [4.453, 1.964, 18.207], [10.054, 0.259, 19.962], [8.521, 7.09, 18.364], [5.455, 5.364, 19.619], [3.048, 8.962, 21.945], [1.507, 7.086, 19.464], [8.091, 3.821, 18.267], [7.971, 0.212, 23.756], [1.59, 4.545, 17.074], [10.349, 3.972, 16.347], [10.411, 3.622, 14.361], [2.72, 7.21, 23.758], [3.047, 1.965, 21.944], [4.325, 3.663, 20.098], [8.297, 8.964, 21.945], [5.19, 1.926, 16.224], [2.721, 3.712, 23.759], [4.29, 0.215, 20.096], [9.411, 0.214, 22.232], [6.868, 0.283, 19.564], [5.83, 1.959, 19.67], [6.864, 3.66, 19.88], [4.161, 0.214, 22.232], [5.529, 0.218, 23.706], [0.326, 5.468, 21.751], [8.298, 1.964, 21.943], [5.529, 7.216, 23.708], [0.385, 8.839, 19.494], [0.326, 8.966, 21.749], [6.404, 0.638, 14.863], [1.716, 9.586, 18.357], [6.826, 5.462, 23.335], [5.576, 8.966, 21.75], [4.47, 9.03, 18.068], [7.064, 5.625, 18.357], [7.971, 3.712, 23.758], [0.357, 2.116, 19.534], [2.692, 7.15, 17.167], [3.92, 4.534, 13.99], [10.161, 9.612, 14.788], [4.07, 5.41, 18.225], [9.831, 8.452, 17.823], [8.025, 8.244, 12.577], [5.435, 8.714, 15.789], [5.596, 6.294, 11.367], [2.13, 1.235, 14.363], [3.986, 3.459, 16.269], [7.765, 4.152, 13.803], [8.277, 0.129, 17.497]]}, "structure_after_r2SCAN": {"cell_angstrom": [10.5, 10.5, 29.0], "elements": "O Si Si O O Si Si O O Si O O Si O O O O O Si O O O O O O O O O Si O O Si O O O Si Si O O O Si O O O Si O O Si O O Si Si Si O Si O O O O Si O O Si Si Si O Si Si O O O O O O Hf O Hf Hf O O O O Hf Hf O Hf O O O O O O Hf Hf O O Hf Hf O O Hf O O Hf Hf O O O O Hf Hf O O Hf O O Hf O O O O O Hf O O Hf O Hf O Hf O O O O Hf O O O Hf O O O O Hf Tl Tl Tl O O Tl Tl O Tl O Tl Tl", "tags": "011101000001011010001111010101010000000011110111101000111001010111011001112211222121221112221211221122122221111211211122121212111222221211221121111111111111", "positions_angstrom": [[0.079, 10.281, 7.594], [5.696, 1.076, 10.786], [6.792, 6.38, 10.258], [0.69, 3.446, 9.698], [1.404, 2.57, 7.39], [6.995, 3.431, 9.03], [5.028, 10.358, 6.958], [2.867, 2.865, 5.28], [10.083, 4.404, 7.613], [9.795, 4.608, 6.002], [2.537, 8.238, 8.362], [6.036, 2.359, 9.859], [1.362, 2.436, 5.768], [9.912, 9.825, 12.416], [3.944, 1.634, 14.001], [9.0, 10.304, 5.435], [6.315, 7.731, 9.371], [5.268, 10.115, 8.537], [1.043, 3.939, 8.19], [8.203, 4.44, 5.651], [0.488, 8.973, 9.993], [8.294, 9.319, 8.982], [9.832, 2.819, 11.818], [4.151, 0.533, 10.696], [4.459, 1.349, 6.654], [2.051, 10.0, 11.83], [0.972, 0.906, 5.378], [3.787, 8.227, 10.831], [0.024, 10.211, 5.956], [0.375, 5.203, 12.29], [4.045, 9.175, 6.425], [5.117, 0.629, 13.514], [6.815, 3.069, 7.434], [0.403, 8.743, 5.435], [2.076, 5.134, 7.795], [9.358, 0.05, 8.646], [3.682, 5.298, 8.017], [0.218, 3.483, 5.241], [10.279, 6.094, 5.552], [7.656, 1.917, 5.315], [4.033, 6.591, 10.901], [0.902, 7.726, 12.329], [4.496, 9.742, 12.875], [1.688, 3.062, 13.107], [0.621, 7.326, 6.175], [3.869, 5.653, 9.58], [6.63, 10.239, 10.613], [3.609, 9.71, 11.496], [8.145, 6.622, 11.02], [2.228, 7.192, 5.964], [0.622, 9.203, 11.635], [4.264, 2.882, 6.126], [7.805, 0.562, 6.18], [8.265, 0.832, 7.725], [9.854, 2.626, 10.211], [5.981, 1.429, 12.366], [6.646, 4.999, 9.337], [6.435, 10.212, 6.176], [4.238, 3.925, 7.383], [1.306, 6.322, 11.642], [4.31, 6.599, 7.263], [1.188, 6.512, 10.031], [3.308, 7.849, 6.973], [0.249, 3.686, 12.869], [1.104, 7.802, 9.033], [9.877, 1.042, 9.815], [7.058, 3.302, 5.863], [6.652, 9.313, 9.267], [2.896, 6.04, 11.941], [5.545, 3.432, 5.246], [0.199, 7.421, 7.76], [8.49, 3.209, 9.586], [8.51, 6.438, 19.848], [3.946, 6.469, 19.898], [3.241, 2.957, 21.984], [-0.641, 2.96, 23.458], [4.747, 8.319, 19.364], [2.42, -0.557, 17.944], [4.656, 4.712, 21.501], [2.127, 4.707, 21.696], [1.801, -0.544, 23.507], [8.986, 1.904, 17.504], [5.904, 1.206, 23.084], [-0.339, 4.633, 19.349], [7.378, 4.707, 21.696], [5.905, 8.205, 23.085], [6.148, 7.67, 18.108], [8.779, 4.709, 17.741], [8.642, 2.983, 19.781], [7.05, 6.455, 23.508], [4.61, 2.96, 23.456], [4.654, 1.21, 21.499], [2.185, 2.87, 18.1], [0.656, 8.204, 23.086], [7.55, 3.518, 15.941], [0.754, 3.003, 19.697], [0.655, 4.706, 23.087], [3.242, 6.457, 21.986], [1.012, 1.012, 18.114], [5.903, 1.695, 17.427], [0.655, 1.206, 23.084], [-0.64, -0.54, 23.458], [3.159, -0.324, 16.032], [8.493, 2.957, 21.984], [8.492, 6.458, 21.985], [-0.641, 6.461, 23.46], [-0.595, 1.211, 21.501], [3.549, 1.223, 18.023], [9.164, -0.504, 19.702], [7.594, 6.4, 18.114], [4.581, 4.626, 19.379], [2.128, 8.206, 21.696], [0.614, 6.35, 19.266], [7.205, 3.105, 18.063], [7.051, -0.544, 23.507], [0.572, 3.992, 17.37], [9.49, 3.415, 16.219], [9.9, 3.717, 14.272], [1.8, 6.454, 23.509], [2.127, 1.208, 21.695], [3.435, 2.924, 19.87], [7.377, 8.207, 21.696], [4.302, 1.307, 16.076], [1.801, 2.956, 23.51], [3.351, -0.563, 19.834], [8.491, -0.542, 21.983], [5.949, -0.466, 19.345], [4.967, 1.218, 19.451], [5.987, 2.937, 19.691], [3.24, -0.542, 21.984], [4.609, -0.539, 23.457], [-0.594, 4.711, 21.502], [7.378, 1.208, 21.694], [4.609, 6.46, 23.46], [-0.507, 8.085, 19.226], [-0.594, 8.21, 21.5], [5.833, 0.299, 14.911], [0.806, 8.85, 18.041], [5.906, 4.706, 23.086], [4.656, 8.21, 21.502], [3.548, 8.267, 17.796], [6.165, 4.895, 18.11], [7.051, 2.956, 23.509], [-0.546, 1.365, 19.309], [1.886, 6.37, 16.996], [3.471, 4.18, 14.22], [10.347, 8.684, 15.076], [3.235, 4.602, 17.952], [8.966, 7.68, 17.519], [7.944, 8.326, 12.662], [4.653, 8.141, 15.525], [5.546, 6.3, 11.381], [1.404, 1.034, 14.272], [2.788, 2.636, 16.1], [7.212, 3.913, 13.468], [7.466, -0.527, 17.16]]}, "run_times": ["melt and quench of 2 cells with the learned potential PET-MAD, 64 runs (156 atoms): 1,839 to 5,260 s each on 4 vCPUs (AMD EPYC, Intel Xeon).", "r²SCAN relaxation, 122 runs (156 atoms): 89 to 1,435 s each on 16 vCPUs (AMD EPYC, Intel Xeon).", "HSE06 single point, 4 runs (156 atoms): 441 to 870 s each on 16 vCPUs (AMD EPYC, Intel Xeon)."]}